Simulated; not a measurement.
{"material": "amorphous Hf₆₂Al₃₈ oxide", "family": "amorphous high-κ oxides", "design": {"base": "Hf", "second": "Al", "second_percent": 38, "third": null, "third_percent": 0, "fourth": null, "fourth_percent": 0, "nitrogen": 0}, "nominal_atomic_percent": {"Al": 13.52, "Hf": 22.06, "O": 64.41}, "method": "The learned potential PET-MAD-S 1.6 cooled 6 melts of about 103 atoms (starting temperature 3900 to 4400 K) at 87 to 97 K/ps, with its pressure corrected to DFT's, to 45% of their starting temperature, and then to 300 K in a few ps. r²SCAN+rVV10 then relaxed each glass's atoms and volume at 0 K. Springs kept the hot anions from pairing. So fast a quench leaves more disorder than a real glass has, and the composition may really crystallise or unmix. VASP then calculated the cells in r²SCAN+rVV10 at one k-point, without spin. A cell counts as relaxed if no force is over 0.15 eV/Å. A learned potential proposes how the ions follow a strain or a field, and directions in which it slides are pinned. That can leave one cell's modulus a fifth too high. The moduli are Voigt's averages, an upper bound. Neighbours are counted within 1.32 times the cation's usual distance to its three nearest anions, and their means are over the cations. The mean bond length averages each kind of bond's median. The formation energy is from the elements' crystals and molecules, whose runs had their own cutoff and k-meshes, with no correction. The electrons' responses are plain r²SCAN's. The spectrum is of independent electrons on a finer mesh, with the empty bands raised by HSE06's shift. Tauc's line is fitted where α is 30,000 to 200,000 per cm, and no gap is given where it ends well below the cells' lowest transitions. The index is at 633 nm, from ε∞ in a finite field, with that spectrum's dispersion.", "check_against_measurements": {"summary": "Against measurements on dense films and bulk glasses of oxides and oxynitrides, this method's mean error, and its root-mean-square error in a change, were: density 1% low and 5% (45 cases); Young's modulus 18% low and 21% (29 cases); index 1% high and 3% (34 cases); dielectric constant κ 3% low and 37% (76 cases); Tauc gap 13% low and 23% (31 cases, and 1 with no value). Over amorphous materials of all sorts, they were 1% high and 2% for 50 bond lengths, and 1% high and 13% for 53 coordination numbers. No formation energy or thermal conductivity was compared.", "properties": {"density": {"bar": "met", "least_change_taken_as_resolved": "12%"}, "Young's modulus": {"bar": "missed, with an error in a change of 21% (23% among films), against a bar of 11% and 64% for predicting no change", "least_change_taken_as_resolved": "26%"}, "refractive index": {"bar": "missed, with an error in a change of 4.1% among films, against a bar of 3.5% and 19% for predicting no change", "least_change_taken_as_resolved": "7%"}, "dielectric constant κ": {"bar": "missed, with an error in a change of 37% (45% among films), against a bar of 15% and 90% for predicting no change", "least_change_taken_as_resolved": "57%"}, "Tauc gap": {"bar": "missed, with an error in a change of 23%, against a bar of 9% and 39% for predicting no change", "least_change_taken_as_resolved": "26%"}, "mean bond length": {"bar": "missed, with an error in a change of 2.7% among films, against a bar of 2% and 22% for predicting no change", "least_change_taken_as_resolved": "4%"}, "mean coordination number": {"bar": "missed, with an error in a change of 13% (15% among films), against a bar of 10% and 69% for predicting no change", "least_change_taken_as_resolved": "17%"}}}, "density_g_per_cm3": {"mean": 7.561, "standard_error": 0.052, "cells": 6}, "youngs_modulus_gpa": {"mean": 149.461, "standard_error": 3.626, "cells": 6}, "refractive_index": {"mean": 1.964, "standard_error": 0.005, "cells": 4}, "static_dielectric_constant": {"mean": 16.605, "standard_error": 0.7, "cells": 4}, "tauc_gap_ev": {"mean": 5.609, "standard_error": 0.035, "cells": 4}, "mean_coordination": {"mean": 5.695, "standard_error": 0.035, "cells": 6}, "mean_bond_length_angstrom": {"mean": 2.015, "standard_error": 0.003, "cells": 6}, "formation_energy_ev_per_atom": {"mean": -3.547, "standard_error": 0.006, "cells": 6}, "reuss_lower_bound_on_youngs_modulus_gpa": 126.679, "neighbours": {"Al": {"O": {"number": 4.583, "median_distance_angstrom": 1.802}}, "Hf": {"O": {"number": 6.382, "median_distance_angstrom": 2.11}}, "O": {"Al": {"number": 0.967, "median_distance_angstrom": 1.802}, "Hf": {"number": 2.181, "median_distance_angstrom": 2.11}}}, "spectrum": {"note": "Near and below the gap it includes the defect states that so fast a quench leaves.", "photon_energy_ev": [4.6, 5.1, 5.6, 6.1, 6.6, 7.1, 7.6, 8.1, 8.6], "epsilon_2": [0.0, 0.005, 0.036, 0.269, 0.924, 2.042, 3.274, 4.002, 4.289]}, "notes_on_the_results": {"remarks": ["HSE06's highest filled and lowest empty levels at Γ, which may be a defect's, lie 4.94, 5.32, 5.66, 5.19 eV apart in the cells. It puts the six levels on each side of the gap 1.14 eV further apart, on average, than r²SCAN does.", "Tauc's line is fitted to the cells' mean r²SCAN spectrum of independent electrons, raised by that much, where α is 30,000 to 200,000 cm⁻¹. α first reaches 10,000 cm⁻¹ at 5.80 eV and 100,000 cm⁻¹ at 6.50 eV.", "The cells' own indices are 1.948, 1.972, 1.970, 1.965, and those cells' mean density is 7.502 g/cm³."]}, "run_times": ["melt and quench on the learned potential PET-MAD-S 1.6 (with VASP's single points, to correct its pressure), 4 runs (101 to 104 atoms): 3,769 to 8,519 s each on 4 vCPUs (AMD EPYC, Intel Xeon).", "r²SCAN+rVV10 relaxation in VASP, 6 runs (101 to 104 atoms): 342 to 562 s each on 16 vCPUs (AMD EPYC, Intel Xeon).", "r²SCAN response to a field in VASP, 4 runs (101 to 104 atoms): 656 to 1,629 s each on 16 vCPUs (AMD EPYC, Intel Xeon).", "r²SCAN+rVV10 force constants in VASP, 4 runs (101 to 104 atoms): 468 to 982 s each on 16 vCPUs (AMD EPYC, Intel Xeon).", "r²SCAN+rVV10 elastic constants in VASP, 6 runs (101 to 104 atoms): 790 to 1,553 s each on 16 vCPUs (AMD EPYC, Intel Xeon).", "HSE06 levels in VASP, 4 runs (101 to 104 atoms): 134 to 232 s each on 16 vCPUs (AMD EPYC, Intel Xeon).", "r²SCAN optical spectrum in VASP, 4 runs (101 to 104 atoms): 490 to 878 s each on 16 vCPUs (AMD EPYC, Intel Xeon).", "melt and quench on the learned potential PET-MAD-S 1.6, 2 runs (104 atoms): 3,423 to 3,674 s each on 4 vCPUs (Intel Xeon)."]}